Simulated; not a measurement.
{"formula": "C19H11Cl2MnN3", "space_group": "P-1", "property": "magnetic ground state among collinear orders", "method": {"name": "r²SCAN+rVV10", "program": "dft", "known_error": "On insulators without a U in our tests, it told rightly whether a magnet has a net moment or is an antiferromagnet in 124 of 135, missed measured ordered moments by 0.4 μB on average, and gave an order to 9 of 22 that really have none. Its competing phases and elements may have used any of our builds. Put on one zero, their energies agreed within 0.13 meV per atom in nine of ten, but about one magnetic run in fifty ended in another state."}, "notes": ["The moments are spins alone, and a site's is that within a sphere whose radius is about 0.4 of its atom's shortest bond.", "A label such as Cl1 counts that element's sites, in the structure's order.", "Without a U, the gap in r²SCAN+rVV10 of a compound with moments on an open d shell can be several times too narrow."], "caution": "Some of these results are doubtful; see the notes after them.", "values": {"magnetic_order": "ferromagnetic", "kind_of_order_is_decided_in_this_method": false, "net_moment_μB_per_formula_unit": 5.0, "magnetisation_T": 0.15, "site_moments_μB": {"Mn": 4.08, "Cl1": 0.05, "Cl2": 0.05}, "list_of_orders": [{"order": "spins opposed in all of the Mn–Mn pairs at 7.18 Å, none at 7.24 Å and all at 7.59 Å", "energy_meV_per_magnetic_atom": -0.2}, {"order": "spins opposed in none of the Mn–Mn pairs at 7.18 Å, all at 7.24 Å and all at 7.59 Å", "energy_meV_per_magnetic_atom": -0.2}, {"order": "spins opposed in none of the Mn–Mn pairs at 7.18 Å, none at 7.24 Å and all at 7.59 Å", "energy_meV_per_magnetic_atom": -0.2}, {"order": "spins opposed in all of the Mn–Mn pairs at 7.18 Å, all at 7.24 Å and all at 7.59 Å", "energy_meV_per_magnetic_atom": -0.1}, {"order": "parallel spins", "energy_meV_per_magnetic_atom": 0}]}, "structure": {"cell": {"a": 7.182, "b": 9.358, "c": 12.622, "alpha": 96.75, "beta": 97.06, "gamma": 108.69}, "sites": [["Mn", "2i", 0.0029, 0.21, 0.2604], ["C", "2i", 0.0244, 0.3438, 0.8055], ["C", "2i", 0.0509, 0.5009, 0.8066], ["C", "2i", 0.0945, 0.7599, 0.2855], ["C", "2i", 0.1361, 0.5466, 0.3635], ["C", "2i", 0.1183, 0.3013, 0.8974], ["C", "2i", 0.1761, 0.7069, 0.3726], ["C", "2i", 0.1654, 0.6138, 0.898], ["C", "2i", 0.2071, 0.4827, 0.451], ["C", "2i", 0.2213, 0.2681, 0.5172], ["C", "2i", 0.2297, 0.4088, 0.9839], ["C", "2i", 0.2562, 0.5678, 0.9869], ["C", "2i", 0.2732, 0.8647, 0.9799], ["C", "2i", 0.2908, 0.8025, 0.4712], ["C", "2i", 0.3162, 0.5809, 0.5475], ["C", "2i", 0.3299, 0.3558, 0.6166], ["C", "2i", 0.357, 0.7422, 0.5551], ["C", "2i", 0.3642, 0.6834, 0.075], ["C", "2i", 0.3711, 0.8315, 0.0719], ["C", "2i", 0.379, 0.5125, 0.6321], ["N", "2i", 0.0289, 0.4479, 0.2755], ["N", "2i", 0.1617, 0.3291, 0.4356], ["N", "2i", 0.1752, 0.7596, 0.8941], ["H", "2i", 0.1205, 0.8813, 0.2883], ["H", "2i", 0.0976, 0.1812, 0.8967], ["H", "2i", 0.1805, 0.1444, 0.5046], ["H", "2i", 0.2736, 0.9801, 0.9766], ["H", "2i", 0.297, 0.3737, 0.0535], ["H", "2i", 0.3196, 0.9246, 0.4796], ["H", "2i", 0.3715, 0.2967, 0.6792], ["H", "2i", 0.4407, 0.8156, 0.6303], ["H", "2i", 0.4387, 0.6548, 0.1454], ["H", "2i", 0.4491, 0.922, 0.1398], ["H", "2i", 0.4654, 0.5848, 0.7073], ["Cl", "2i", 0.2221, 0.0143, 0.7061], ["Cl", "2i", 0.2613, 0.1563, 0.1865]], "relaxed_in": "r²SCAN+rVV10", "starting_structure": "a measured one from the Crystallography Open Database"}, "ground_state": {"method": "r²SCAN+rVV10", "program": "dft", "energy_above_hull_meV_per_atom": 183}, "notes_on_the_results": {"notes": ["By their coarse meshes of k-points, the list's energies can be several meV off.", "Its volume ends 6% smaller than in the measured structure from which it began. The calculation leaves out thermal and zero-point expansion.", "The magnetic order is undecided, since the lowest states are too close to rank with confidence. One of them has opposed spins and no net moment, and the values are for another. The spins lie 7.2 Å or more apart and hardly couple, so they would be paramagnetic at all but the lowest temperatures.", "No state is clearly lower than this one, of those found from 16 collinear starts. The list's distances and energies, per Mn, are from rougher runs with fewer k-points, on the structure relaxed from parallel spins. With the full k-points, and relaxed only where that promised a gain, the best other state lies 0.2 meV per Mn lower. That is so slight that parallel spins are shown by convention. The gap depends on the order: in r²SCAN+rVV10 and on the same k-points, another state, with opposed spins and no net moment, has a gap that is 0.08 eV wider. The list leaves out further states, from −0.1 up."]}}